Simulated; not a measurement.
{"formula": "SrInSi", "space_group": "P6_3/mmc", "property": "Bader charges", "method": {"name": "r²SCAN, with Bader's analysis of the density", "program": "our DFT code", "known_error": "In our tests on over 100 crystals, our DFT code's and VASP's mean charges of an element differed by 0.01 e in the median, and by about 0.3 e at most, in perchlorates, where our DFT code's match a calculation with all the electrons."}, "notes": ["Sites are numbered by element in the order of the structure's list, and are given only where an element's atoms differ by 0.05 e or more.", "A Bader charge is not an oxidation state: in a salt it's usually smaller, and in an alloy it also counts how the atoms share the space.", "Our own script averages the atoms' charges, and gives any maximum of the density on a bond between two like atoms of a non-metal or metalloid to those atoms.", "Electrons between the atoms, as in an electride, count as an atom's unless the density has a maximum there."], "structure": {"cell": {"a": 4.455, "c": 19.257}, "sites": [["Sr", "2a", 0, 0, 0], ["Sr", "2b", 0, 0, 0.25], ["In", "4f", "1/3", "2/3", 0.1416], ["Si", "4f", "1/3", "2/3", 0.6075]], "relaxed_in": "r²SCAN", "starting_structure": "a calculated one from the Alexandria database"}, "values": {"mean_charges_e": {"Sr": 1.36, "In": -0.32, "Si": -1.05}, "charges_of_unlike_sites_e": {"Sr1": 1.39, "Sr2": 1.34}, "mean_basin_volumes_Å3": {"Sr": 20.8, "In": 29.7, "Si": 32.3}}, "ground_state": {"method": "r²SCAN", "program": "our DFT code", "energy_above_hull_meV_per_atom": 76, "magnetic_order": "none"}, "run_times": {"this_property": ["Our DFT code, r²SCAN single point with Bader charges (12 atoms, 363 k-points): 41 s on 4 vCPUs (Intel Xeon)."]}}